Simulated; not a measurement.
{"formula": "Ca(BH4)2", "space_group": "Fddd", "property": "refractive index and optical absorption", "method": {"name": "r²SCAN by independent particles, moved to HSE06's gap, without excitons, local fields, phonons or spin–orbit coupling", "program": "dft", "known_error": "In our tests on 54 crystals with direct gaps over 1.2 eV, it missed the refractive index measured below the gap by 3% on average, while Abbe numbers were about a quarter too high, and absorption near the edge was often only half the measured."}, "notes": ["The onsets share the error of HSE06's gap. In our tests on 19 crystals other than halides to which it gave over 6 eV, HSE06 missed the measured gap, mostly an edge of absorption, by 0.65 eV on average, and was usually too narrow.", "The remaining notes are on the crystal's structure and ground state.", "The gap in r²SCAN is typically 20 to 30% too narrow, by our tests."], "structure": {"origin_choice": 2, "cell": {"a": 7.356, "b": 8.741, "c": 12.969}, "sites": [["Ca", "8a", 0.125, 0.125, 0.125], ["B", "16g", 0.125, 0.125, 0.3487], ["H", "32h", 0.0118, 0.3779, 0.5449], ["H", "32h", 0.1109, 0.0125, 0.4031]], "relaxed_in": "r²SCAN", "starting_structure": "a calculated one from the Materials Project"}, "values": {"refractive_index_at_long_wavelengths": 1.61, "electronic_permittivity": 2.61, "refractive_index_at_589_nm": 1.64, "refractive_index_at_589_nm_by_polarisation": {"along a": 1.62, "along b": 1.65, "along c": 1.64}, "birefringence_at_long_wavelengths": 0.023, "birefringence_at_589_nm": 0.026, "abbe_number": 43, "onset_of_direct_absorption_at_1_per_μm_eV": 6.86, "onset_above_band_gap_eV": 0.57, "onset_of_direct_absorption_at_10_per_μm_eV": 7.21, "direct_absorption_at_589_nm_per_μm": 0, "efficiency_of_an_ideal_solar_cell_0.5_μm_thick_by_direct_absorption_percent": 0.0}, "ground_state": {"method": "r²SCAN", "program": "dft", "energy_above_hull_meV_per_atom": 0, "magnetic_order": "none"}, "notes_on_the_results": {"notes": ["Every transition is moved up by 0.90 eV, which makes the least direct gap 6.29 eV, as in HSE06. That is also its band gap.", "The transition across r²SCAN's least direct gap, at Γ, is forbidden or nearly so: its Kane energy 2|p|²/m is under 0.01 eV. The first transition at that point whose mean Kane energy is 1 eV or more lies 0.50 eV higher.", "Direct absorption that is under 1 per μm, but can still matter in a thick piece, begins at the least direct gap of 6.29 eV.", "Some polarisation reaches 1 per μm at 6.79 eV, and at 7.12 eV all of them do, a spread of 0.33 eV. By axis, it is first reached at 6.79 eV along a, 7.05 eV along b and 7.12 eV along c.", "Up to 13 eV, the mean ε₂, smoothed, has peaks of 3.5 at 8.3 eV, 3.9 at 9.6 eV and 3.5 at 11.2 eV."]}, "run_times": {"this_property": ["HSE06 single point with band energies (22 atoms, 32 k-points, bands at 1 k-point): 9 s on 16 vCPUs (AMD EPYC).", "r²SCAN single point with independent-particle optics, 2 runs (22 atoms, 96 k-points): 6 s (1 k-point for the optics, 46 empty bands) and 76 s (63 empty bands) on 4 vCPUs (AMD EPYC).", "Together these used 7.9 vCPU-minutes."]}}